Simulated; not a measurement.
{"property": "capture of carriers at a defect's level", "host": "monoclinic HfO₂", "formula": "HfO2", "space_group": "P2_1/c", "defect": "S on a site of O", "symbol": "S_O", "level": "(+1/0)", "lies_on": "site 2 of O's 2 kinds (3 Hf at a mean 2.08 Å in the crystal)", "series": ["Capture at the levels of S_O in monoclinic HfO₂", "Capture at the (+1/0) level of S_O in monoclinic HfO₂, alone and with a neighbouring defect", "Capture at the (+1/0) level of defects on a site of O in monoclinic HfO₂", "Capture at the (+1/0) level of S on an anion's site, in several hosts"], "method": "Every value is calculated by DFT, and not measured, in our plane-wave PAW DFT code. Each is under its method's name: the screened hybrid HSE06; DD-r²SCAN, which is r²SCAN with a share of 1/ε∞ = 0.22 of unscreened exact exchange; the middle-range hybrid HISS; or plain r²SCAN, whose gap is too narrow. The cell has 144 sites, on r²SCAN's lattice, with one mean-value k-point and smooth cutoffs centred on 510 eV (HSE06 and HISS) and 540 eV (DD-r²SCAN and r²SCAN). Each charge's start came from a search of many sites, shapes and spins in r²SCAN and HSE06, on an earlier build. HSE06 relaxed those starts. To find two states that a downhill path joins, one charge's structure is then given the other charge and relaxed. Each method relaxed both states at those spins, and followed each along the line through the minima, with closed shells kept unpolarised. Lower electronic states were searched for at both minima's structures, and not at the other points. The points take a looser SCF tolerance than the default, which moved a test's energy by under 0.2 meV. Where the carrier leaves its orbital on the defect, the difference of the two curves is extended as a straight line. Levels have Kumagai and Oba's correction (Phys. Rev. B 89, 195205), and count from that method's own band edges. The ions beyond the cell are added, as a second vibration that a point charge displaces, to the relaxation energies, Huang–Rhys factors, light, barriers and cross-sections. Cross-sections follow Alkauskas, Yan and Van de Walle (Phys. Rev. B 90, 075202), on each method's anharmonic curves. All take HSE06's electron–phonon coupling with the bands within 26 meV of the edge, uncorrected for the cell's charge, and a point charge's Sommerfeld factor at HSE06's harmonic mean mass. That analysis is by our own code. There is no spin–orbit coupling, dispersion term, vibrational entropy or narrowing of the gap by vibrations.", "lab_check": {"result": "This kind missed most of the marks that were set before it was compared with measurements. Only its levels passed. The figures are HSE06's, mostly for Si, Ge and GaN, and no gate oxide or silicon nitride was checked.", "levels": "Passed in HSE06 and DD-r²SCAN, and missed in the other two. 55 of 57 were found, and missed by 0.13 eV on average (10% of the gap), and by up to 0.67. DD-r²SCAN's missed by 0.13, HISS's by 0.18 and r²SCAN's by 0.28. Differences within a host missed by 0.14 eV, which is 90% of their mean size, though those over 0.2 eV had the right sign in 93% of pairs. The only three in oxides (Ga₂O₃ and ZnO) were all about 0.4 eV too shallow (34 to 71% of their depth). HSE06's gaps of GaN and AlN are 8% too narrow, and the other hybrids' 5 to 16% too wide. Oxides' gaps may be further off.", "relaxation_energies": "Missed. 20 were too large by 0.17 eV on average (53% of the measured mean), as an offset and not a factor, and the other hybrids' were larger still. In GaN about 0.07 eV of that comes from how the measured ones are defined. Changes within a host were good to 28%, and those over 0.1 eV had the right sign in 96% of pairs. Ten phonon energies were 37% too low, largely as they leave out the ions beyond the cell.", "light": "Missed. All 16 energies were too low, by 0.45 eV on average (17%; DD-r²SCAN's missed by 12% and HISS's by 11%) and by up to 1.3 in ZnO, though changes over 0.2 eV within a host all had the right sign. Ten widths in GaN were within 11% on average, but their order was unreliable.", "cross_sections": "Missed badly. 30 of 44 got a value. The 16 that release under three times their relaxation energy were off by a median factor of 10, and by up to 10⁵. The other 14 were off by a median factor of about 6,000, and by up to 10¹⁰ or more, nearly all too low, as were all 7 at attractive centres.", "barriers": "Missed. The cross-sections' own had a value for only 11, which missed by 0.02 eV on average, or as much as their size. Of the 16 classical barriers on the curves, 8 were under 0.1 eV, and the rest were 0.12 to 2.3 eV. So a high barrier or a small cross-section here doesn't show that the real capture is slow."}, "known_error": "A random sample, of 69 levels of 25 defects, was repeated in HSE06 in a cell about twice as large, at one k-point. In gaps over 2 eV the levels moved by 0.3% of the gap on average, the relaxation energies by 1.5% of their mean and the barriers by 5% of theirs. In narrower gaps those were 1.3%, 7% and 27%, the last mostly in a few cases. Cross-sections typically moved under twofold, but at worst by over 10⁵ (in Ge). By the later, fuller set of those repeats, about one in nine distances between the minima, and one in seven Huang–Rhys factors, moved by 10% or more. Searching 26 crossings in all coordinates changed their barriers by about 20% of their mean, and lowered 5 by over 0.1 eV. In a small cell, VASP's HSE06 repeated 172 sums of the two relaxation energies to 0.3% of their mean in the wider gaps, and to 0.5% in the narrower. In one more it ended in another electronic state, and was 55% higher. A barrier that rests on an extended curve is rough. Searching 61 defects again, with three times the random moves, found a lower state at 7 of their 183 stable charges (4%).", "definitions": "Q is the mass-weighted distance along the straight line from the higher charge's minimum (x = 0) to the lower's (x = 1). A charge's relaxation energy is its energy at the other's structure above its own minimum. Its phonon energy is from the cell's curvature along Q about that minimum, and its Huang–Rhys factor counts the phonons in its relaxation. A barrier on the curves is the least classical energy at which the two states meet, with the carrier at its band's edge. Tunnelling or a crossing off the line can make a real activation energy far lower, and a repulsive centre's field adds to it. Marcus's is (released − λ)²/4λ, for the mean relaxation energy λ, where the two are within twofold. A capture is inverted if it releases more than the final charge's relaxation energy. Light's energies are vertical ones, between the level and that band's edge. They're given where they lie in the gap and both charges keep the carrier on the defect, and don't show that it glows. A width is at half height, for a Gaussian. It takes one vibration along the line for all those in the cell, and so is narrower than they would give wherever soft and stiff ones both take part. A cross-section is for direct capture by many phonons alone, into one final structure, and is the coefficient over √(3kT/m), with the density-of-states mass. It leaves out capture through excited or hydrogen-like states, other vibrations, Auger capture and light, so a real one can be far larger. The carrier is taken to be in its band, though many oxides trap holes by themselves. A host's atom between the sites, with an empty site beside it, has sometimes just swung aside by about 1 Å, with its bonds whole. A small v is a vacancy.", "notes_with_values_in_HSE06_unless_they_name_another_method": ["In this host HSE06 traps a hole with no defect, about 0.11 eV from its band's edge. So a defect binds one only by as much as its level is deeper than that."], "band_gap_eV": {"HSE06": 5.72, "DD-r²SCAN": 6.58, "HISS": 6.58, "r²SCAN": 4.59}, "level_above_valence_band_eV": {"HSE06": 1.55, "DD-r²SCAN": 1.95, "HISS": 2.01, "r²SCAN": 0.88}, "distance_between_the_minima_u½Å": {"HSE06": 2.99, "DD-r²SCAN": 3.03, "HISS": 3.04, "r²SCAN": 2.74}, "longest_move_of_an_atom_Å": {"HSE06": 0.34, "DD-r²SCAN": 0.36, "HISS": 0.36, "r²SCAN": 0.32}, "part_of_each_relaxation_energy_from_ions_beyond_the_cell_eV": 0.28, "states": [{"charge": 1, "net_spin_μB": 1, "structure_in_HSE06": "One S lies between the sites, with 8 O at 2.36 to 3.00 Å and 4 Hf at 2.43 to 2.89 Å. A 3-fold site of O is empty, 1.01 Å from the S. Only an atom's twelve nearest neighbours are counted, and others may be as near as the last.", "relaxation_energy_eV": {"HSE06": 1.05, "DD-r²SCAN": 1.08, "HISS": 1.14, "r²SCAN": 0.87}, "phonon_energy_meV": {"HSE06": 29, "DD-r²SCAN": 30, "HISS": 31, "r²SCAN": 28}, "Huang_Rhys_factor": {"HSE06": 29.0, "DD-r²SCAN": 30.0, "HISS": 31.0, "r²SCAN": 24.0}}, {"charge": 0, "net_spin_μB": 0, "structure_in_HSE06": "One S lies 0.70 Å from a 3-fold site of O, with 4 Hf at 2.37 to 3.05 Å and 8 O at 2.68 to 3.01 Å. Only an atom's twelve nearest neighbours are counted, and others may be as near as the last.", "relaxation_energy_eV": {"HSE06": 1.44, "DD-r²SCAN": 1.5, "HISS": 1.58, "r²SCAN": 1.23}, "phonon_energy_meV": {"HSE06": 34, "DD-r²SCAN": 34, "HISS": 36, "r²SCAN": 34}, "Huang_Rhys_factor": {"HSE06": 38.0, "DD-r²SCAN": 39.0, "HISS": 40.0, "r²SCAN": 32.0}}], "electron_capture": {"reaction": "S_O(+1) + e⁻ → S_O(0)", "centre": "attractive", "energy_released_eV": {"HSE06": 4.17, "DD-r²SCAN": 4.63, "HISS": 4.56, "r²SCAN": 3.71}, "Marcus's_barrier_eV": {"HSE06": 1.72, "DD-r²SCAN": 2.16, "HISS": 1.89, "r²SCAN": 1.69}, "emitted_light_eV": {"HSE06": 2.73, "DD-r²SCAN": 3.13, "HISS": 2.98, "r²SCAN": 2.48}, "its_width_at_0_K_eV": {"HSE06": 0.61, "DD-r²SCAN": 0.62, "HISS": 0.64, "r²SCAN": 0.57}, "absorbed_light_that_frees_the_carrier_eV": {"HSE06": 5.22, "DD-r²SCAN": 5.71, "HISS": 5.7, "r²SCAN": 4.57}, "doubts_on_the_cross_section": "An attractive centre often captures much faster through its hydrogen-like states.", "direct_multiphonon_cross_section_at_300_K_cm²": {"HSE06": 1.4e-24, "DD-r²SCAN": "under 1e-24", "HISS": "under 1e-24", "r²SCAN": 1.1e-23}, "in_HSE06": {"coupling_eV_per_u½Å": 0.038, "coupling_taken_at": "S_O(0)", "Sommerfeld_factor_at_300_K": 10.0, "coefficient_at_300_K_cm³_per_s": 1.3e-17, "cross_section_cm²": {"150 K": "under 1e-24", "450 K": 1.3e-22}}}, "hole_capture": {"reaction": "S_O(0) + h⁺ → S_O(+1)", "centre": "neutral", "energy_released_eV": {"HSE06": 1.55, "DD-r²SCAN": 1.95, "HISS": 2.01, "r²SCAN": 0.88}, "barrier_on_the_curves_eV": {"r²SCAN": 0.0}, "Marcus's_barrier_eV": {"HSE06": 0.02, "DD-r²SCAN": 0.09, "HISS": 0.08, "r²SCAN": 0.01}, "emitted_light_eV": {"HSE06": 0.5, "DD-r²SCAN": 0.87, "HISS": 0.88}, "its_width_at_0_K_eV": {"DD-r²SCAN": 0.45, "HISS": 0.46}, "absorbed_light_that_frees_the_carrier_eV": {"HSE06": 2.99, "DD-r²SCAN": 3.45, "HISS": 3.59, "r²SCAN": 2.11}, "doubts_on_the_cross_section": "With the coupling at S_O(0) instead, HSE06 gives 8.3e-18 cm².", "direct_multiphonon_cross_section_at_300_K_cm²": {"HSE06": 1e-15, "DD-r²SCAN": 1.5e-17, "HISS": 1.8e-17, "r²SCAN": 1.1e-14}, "its_range_among_the_hybrids_in_decades": 1.8, "in_HSE06": {"coupling_eV_per_u½Å": 0.017, "coupling_taken_at": "S_O(+1)", "Sommerfeld_factor_at_300_K": 1.0, "coefficient_at_300_K_cm³_per_s": 6.8e-09, "cross_section_cm²": {"150 K": 1e-15, "450 K": 1.2e-15}, "its_activation_energy_near_300_K_eV": 0.01}}, "agreement_between_methods": {"the_level_lies": {"in the gap's lower half": "HSE06, DD-r²SCAN, HISS and r²SCAN"}, "the_lower_barrier_on_the_curves_is": {"the hole's": "HSE06, DD-r²SCAN, HISS and r²SCAN"}, "the_electron's_capture_is": {"inverted": "HSE06, DD-r²SCAN, HISS and r²SCAN"}, "the_hole's_capture_is": {"inverted": "HSE06, DD-r²SCAN, HISS and r²SCAN"}, "range_of_λ_among_the_hybrids_as_percent_of_its_mean": 9}, "atoms_in_HSE06": {"orbital_that_takes_the_carrier": "By Löwdin's projections at x = 0.5 and one k-point, which can make like atoms differ, it has 51% on S1 (mostly p) and 17% on O1 (mostly p), and 2% on the half of the atoms that is furthest from the defect.", "bonds_and_near_distances_that_change_most_Å_from_+1_to_0": ["S1–O1 2.36 → 2.76", "Hf1–S1 2.894 → 2.537", "Hf4–S1 2.777 → 3.047", "Hf6–S1 3.497 → 3.638", "O7–Hf7 2.272 → 2.167", "Hf3–O2 2.250 → 2.346", "Hf5–O2 2.315 → 2.238"], "columns": "atom | place at x = 0, in Å from the defect's middle | move to x = 1, in Å | moments at x = 0 and 1, in μB | Bader charges likewise", "nearest_atoms": ["S1 | -0.13 0.21 0.44 | 0.00 -0.06 -0.34 | 0.48 0.00 | -0.77 -1.17", "Hf1 | -0.64 0.48 -2.40 | 0.03 0.00 0.03 | 0.04 0.00 | 2.74 2.70", "Hf2 | 2.12 0.96 -0.14 | -0.03 0.01 0.00 | 0.02 0.00 | 2.68 2.67", "Hf3 | -1.21 -1.96 0.33 | 0.02 0.01 0.04 | 0.03 0.00 | 2.68 2.67", "O2 | -2.08 -0.74 -1.36 | -0.11 0.00 -0.03 | 0.01 0.00 | -1.41 -1.41", "O3 | 1.14 1.45 -1.99 | 0.04 0.04 -0.07 | 0.02 0.00 | -1.37 -1.36", "O4 | 0.87 2.59 0.45 | 0.01 0.01 0.01 | 0.03 0.00 | -1.34 -1.35", "O5 | 0.54 -1.07 -2.96 | 0.01 0.01 -0.03 | 0.00 0.00 | -1.37 -1.37", "O6 | 0.66 -2.77 0.51 | -0.02 -0.04 0.05 | 0.00 0.00 | -1.36 -1.36", "Hf4 | -1.48 0.45 2.86 | 0.03 -0.06 -0.02 | 0.00 0.00 | 2.76 2.76", "O7 | -1.66 1.98 -1.14 | -0.07 0.08 -0.05 | 0.04 0.00 | -1.40 -1.41", "Hf5 | -3.25 0.85 -0.14 | 0.03 -0.01 -0.03 | 0.00 0.00 | 2.78 2.78", "Hf7 | -2.84 3.03 -2.77 | 0.00 0.01 0.00 | 0.00 0.00 | 2.77 2.77"]}, "curves_in_HSE06": {"columns": "x | Q in u½Å | the cell's energy in eV above its own minimum, of S_O(+1) | of S_O(0). Brackets mark a point that the curve leaves out, as one charge's electrons are changing their state there or before it, and a dash one that wasn't obtained.", "points": ["-1.50 | -4.47 | 2.598 | (6.952)", "-1.13 | -3.37 | 1.417 | 5.273", "-0.77 | -2.30 | 0.623 | 3.662", "-0.40 | -1.21 | 0.161 | 2.292", "0.00 | 0.00 | 0.000 | 1.158", "0.25 | 0.75 | 0.055 | 0.654", "0.50 | 1.49 | 0.210 | 0.294", "0.75 | 2.24 | 0.451 | 0.075", "1.00 | 2.99 | 0.761 | 0.000", "1.34 | 4.01 | 1.286 | 0.153", "1.68 | 5.00 | (2.011) | 0.625", "1.99 | 5.93 | – | 1.434", "2.29 | 6.83 | – | 2.643"]}, "host_crystal": {"primitive_cell_Å": ["5.1136 0.0000 -0.0068", "0.0000 5.1816 0.0000", "-0.8647 0.0000 5.2237"], "supercell_matrix": [[-1, 2, -1], [1, 2, 1], [2, -1, -1]], "nearest_image_Å": 12.4, "means_over_directions_in_r²SCAN": {"optical_permittivity": 4.55, "static_permittivity": 17.6, "mean_longitudinal_optical_phonon_meV": 83}, "masses_of_one_band_and_valley_in_HSE06": {"electron": {"density_of_states": 1.6, "harmonic_mean": 1.3}, "hole": {"density_of_states": 3.1, "harmonic_mean": 2.7}}}, "notes_on_the_results": {"notes_with_values_in_HSE06_unless_they_name_another_method": ["In S_O(+1), S has left its site.", "S_O(+1) is never the lowest charge (a negative U), by at least 0.49 eV: +2 and 0 are equal at 2.04 eV from the valence band's edge."]}, "run_times": ["HSE06 relaxation and search for lower electronic states in our DFT code, 2 runs (144 atoms): 28 to 36 s each on one H200.", "HSE06 relaxation and search for lower electronic states in our DFT code (144 atoms): 31 s on one H100.", "HSE06 in our DFT code: both charges' relaxations, the points of both curves, and the searches for lower electronic states (144 atoms): 221 s on one H200.", "HSE06 relaxation of the perfect supercell, and band edges in the primitive cell, in our DFT code (144 atoms): 19 s on one H200.", "HSE06 electron–phonon couplings with the band edges in our DFT code (144 atoms): 156 s on one H200.", "DD-r²SCAN in our DFT code: both charges' relaxations, the points of both curves, and the searches for lower electronic states (144 atoms): 326 s on one H200.", "DD-r²SCAN relaxation of the perfect supercell, and band edges in the primitive cell, in our DFT code (144 atoms): 17 s on one H200.", "HISS in our DFT code: both charges' relaxations, the points of both curves, and the searches for lower electronic states (144 atoms): 362 s on one H200.", "HISS relaxation of the perfect supercell, and band edges in the primitive cell, in our DFT code (144 atoms): 49 s on one H200.", "r²SCAN in our DFT code: both charges' relaxations, the points of both curves, and the searches for lower electronic states (144 atoms): 825 s on 32 vCPUs (AMD EPYC).", "r²SCAN relaxation of the perfect supercell, and band edges in the primitive cell, in our DFT code (144 atoms): 20 s on 32 vCPUs (AMD EPYC)."]}